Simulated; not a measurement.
{"formula": "La3PuO8", "space_group": "Cmcm", "property": "relaxed structure and formation energy", "method": {"name": "r²SCAN+U (U = 1 eV on Pu)", "program": "dft", "known_error": "On 18 oxides and halides of Np and Pu in our tests, each left out of the fit of its elements' energies, it missed measured formation enthalpies by 0.04 eV per atom on average, but, partly against estimated enthalpies, it put some halides 0.05 to 0.27 too low."}, "notes": ["A learned potential took the relaxation's first steps, and DFT finished it. No distortion of lower symmetry was looked for, except any that an order of spins or orbitals brings, so the crystal may be unstable against one.", "The values with spin–orbit coupling rest on a further run, with no atom moved and the spins started along c. All the others leave it out.", "The hull is built from a list of measured and predicted phases of these elements, in the same method. Most of those were relaxed by a learned potential and then loosely by DFT, which in a few left the potential's cell as it was.", "The energies of the metals with a U, and of O₂, F₂ and Cl₂, each have a shift that is fitted to measured formation enthalpies.", "The density takes Pu's mass number as 244.", "A label such as La1 counts that element's sites, in the structure's order.", "The formation energy is relative to double hcp La, Pu's fitted energy and O₂'s fitted energy.", "Our list of phases has no other structure of this formula, so none was compared.", "The moments on plutonium are the spins alone, without the orbital moment, which opposes the spin and is usually as large or larger. The real moments on plutonium, and their order, may be quite different, or they may vanish.", "Plutonium has no stable isotope, so this crystal is radioactive.", "Its gap is called direct or indirect in the zone of the magnetic cell, which is twice as large as the crystal's primitive cell and folds its bands.", "The formation energy isn't corrected for spin–orbit coupling.", "In our tests on NpO₂ and PuO₂, the gap in r²SCAN+U was 0.9 to 1.4 eV too narrow (against the measured gaps in McCleskey et al., J. Appl. Phys. 113, 013515, 2013).", "With spin–orbit coupling a gap in r²SCAN+U is usually too narrow, so it needn't be nearer the real one than the gap without.", "r²SCAN+U can choose the wrong magnetic order, or give one to a crystal that really has none."], "caution": "Some of these results are doubtful; see the notes after them.", "values": {"formation_energy_eV_per_atom": -3.328, "energy_above_hull_meV_per_atom": 31, "band_gap_eV": 2.02, "gap_is_direct": true, "least_direct_gap_eV": 2.02, "density_g_per_cm3": 7.36, "volume_Å3_per_atom": 14.84, "magnetic_order": "antiferromagnetic", "kind_of_order_is_decided_in_this_method": true, "net_moment_μB_per_formula_unit": 0.0, "band_gap_with_spin_orbit_eV": 1.73, "dimensions_of_bonding": 3, "is_polar": false, "nearest_neighbours_Å": {"Pu–O": 1.96, "La–O": 2.35}, "neighbours": {"La1": "8 O (4 at 2.50, 2 at 2.68 and 2 at 2.83 Å) [3 more O at 3.24 to 3.28 Å]", "La2": "7 O at 2.35 to 2.59 Å [2 more O at 3.39 Å]", "Pu": "6 O (1 at 1.96, 3 at 1.98 and 2 at 2.03 Å) [PuO₆ octahedron, angles 87 to 93°]", "O1, O2 and O5": "1 Pu at 1.96 to 2.03 Å and 2 La at 2.51 to 2.68 Å", "O3": "4 La (2 at 2.35 and 2 at 2.50 Å)", "O4": "1 Pu at 1.98 Å and 3 La (2 at 2.54 and 1 at 2.83 Å)"}, "shortest_distances_of_other_pairs_Å": {"La–Pu": 3.6, "La–La": 3.63}, "lowest_mixture_of_other_formulas": [{"formula": "La2O2(O2)", "space_group": "C2/m", "share_of_atoms": 0.5, "formation_energy_eV_per_atom": -3.24, "structure_is_by_analogy": true}, {"formula": "LaPuO4", "space_group": "R-3m", "share_of_atoms": 0.5, "formation_energy_eV_per_atom": -3.48, "structure_is_by_analogy": true}], "energy_above_that_mixture_meV_per_atom": 31}, "structure": {"cell": {"a": 8.907, "b": 12.458, "c": 6.418}, "sites": [["La", "4c", 0, 0.1027, 0.25], ["La", "8g", 0.218, 0.3921, 0.25], ["Pu", "4c", 0, 0.6852, 0.25], ["O", "4c", 0, 0.5262, 0.25], ["O", "4c", 0, 0.8429, 0.25], ["O", "8e", 0.1612, 0, 0], ["O", "8f", 0, 0.3067, 0.0576], ["O", "8g", 0.2275, 0.6942, 0.25]], "relaxed_in": "r²SCAN+U (U = 1 eV on Pu)", "before_relaxation": {"source": "a guess, made by putting other elements into another crystal's structure, and relaxing or resizing it with learned potentials", "space_group": "Cmcm", "cell": {"a": 8.855, "b": 12.473, "c": 6.458}, "sites": [["La", "4c", 0, 0.1014, 0.25], ["La", "8g", 0.2177, 0.392, 0.25], ["Pu", "4c", 0, 0.6849, 0.25], ["O", "4c", 0, 0.526, 0.25], ["O", "4c", 0, 0.8428, 0.25], ["O", "8e", 0.1618, 0, 0], ["O", "8f", 0, 0.3083, 0.0564], ["O", "8g", 0.2289, 0.6945, 0.25]]}}, "notes_on_the_results": {"notes": ["Through its 8 O, La1 shares faces with 2 La, edges with 4 La, and corners with 4 La and 4 Pu. Through its 7 O, La2 shares faces with 2 La, edges with 1 La and 1 Pu, and corners with 5 La and 3 Pu. Through its 6 O, Pu shares edges with 2 La, and corners with 10 La.", "The relaxed crystal is itself among the listed phases, one built by analogy with a form of La₃ReO₈.", "Occupations of the f shells' natural orbitals, out of 1 for each spin, with U = 1 eV on Pu: Pu, majority 0.99, 0.54, 0.53, 0.49, 0.23, 0.20 × 2 and minority 0.38 × 2, 0.33, 0.21, 0.18 × 2, 0.00. These 5f orbitals are found without spin–orbit coupling, which would mix them, so the real states are combinations of them.", "The electrons with a U may settle in several states, and this is the lowest that a search found in this cell.", "Its band edges weren't searched for again with spin–orbit coupling, so its gap with that may be too wide."]}, "run_times": {"relaxation_and_ground_state": ["The learned potential PET-OMat, first guess at the structure, which DFT may not use (24 atoms): 10 s on 4 vCPUs (AMD EPYC).", "r²SCAN+U single point, 8 runs (24 atoms): from 35 s (3×3×3 k-mesh, light settings) to 2.3 min (36 k-points, spin-polarised) on 4 vCPUs (Intel Xeon), summing to 12 min.", "r²SCAN+U single point, 11 runs (spin-polarised): from 23 s (48 atoms, 12 k-points, light settings) to 9.2 min (48 atoms, 72 k-points) on 16 vCPUs (Intel Xeon), summing to 20 min.", "r²SCAN+U search for the lowest filling of the orbitals (24 atoms, 8 k-points, spin-polarised, light settings): 5.5 min on 4 vCPUs (Intel Xeon).", "r²SCAN+U search for the lowest filling of the orbitals (48 atoms, 4 k-points, spin-polarised, light settings): 27 s on 16 vCPUs (Intel Xeon).", "r²SCAN+U relaxation (24 atoms, 36 k-points, spin-polarised, 9 steps): 2.4 min on 16 vCPUs (Intel Xeon).", "r²SCAN+U single point with band energies, 3 runs (48 atoms, spin-polarised): from 66 s (12 k-points, bands at 13 k-points) to 11 min (72 k-points, bands at 95 k-points) on 16 vCPUs, summing to 22 min.", "r²SCAN+U+SOC single point with band energies (48 atoms, 12 k-points, bands at 13 k-points): 10 min on 32 vCPUs (Intel Xeon).", "Together these used 18 vCPU-hours."]}}